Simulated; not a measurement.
{"formula": "Cd2PdNpO6", "space_group": "C2/m", "property": "Mössbauer parameters", "of": {"nucleus": "237Np"}, "method": {"name": "r²SCAN", "program": "dft", "known_error": "In our tests its isomer shifts missed 6 measured ones by 6 mm/s on average, of a range of 92."}, "notes": ["The parameters are for atoms at rest. They are calculated with harder PAW data than usual. Velocities are for the γ ray of 59.54 keV. They are calculated without the U, on the structure and in the magnetic order that r²SCAN+U gave. The coupling is eQVzz, for the ground level's tabulated quadrupole moment Q of +3886 mb (Stone, IAEA, INDC(NDS)-0833, 2021).", "The isomer shift is against NpAl₂, from the density at the nucleus by a straight line that is fitted to the measured shifts of 6 sites. So few sites, of which only one is in a metal, make the known error itself unsure. The one of Np(VI) was missed by 16 mm/s when it was left out of the fit. We haven't compared this nucleus's calculated couplings with measured ones.", "Spin–orbit coupling is left out, which can move the gradients at and beside Np. In our tests it moved some heavy elements' by next to nothing, and Bi's in Bi₂Se₃ by over half.", "The gradients are those of the magnetic state, whose order, uneven filling of the orbitals or slight distortion can give a site a gradient or an asymmetry that the structure's symmetry forbids.", "The remaining notes are on the crystal's structure and ground state.", "The ground state's moments on neptunium are the spins alone, without the orbital moments that spin–orbit coupling brings. The real moments on neptunium, and their order, may be quite different, or they may vanish.", "r²SCAN+U can choose the wrong magnetic order, or give one to a crystal that really has none."], "caution": "The crystal's structure or ground state is in some doubt; see the notes after the results.", "structure": {"cell": {"a": 10.901, "b": 5.633, "c": 5.051, "beta": 116.38}, "sites": [["Cd", "4i", 0.2407, 0, 0.6844], ["Pd", "2a", 0, 0, 0], ["Np", "2d", 0, 0.5, 0.5], ["O", "4i", 0.3272, 0, 0.1605], ["O", "8j", 0.0918, 0.2384, 0.3244]], "relaxed_in": "r²SCAN+U (U = 1 eV on Np)", "starting_structure": "a calculated one from the Alexandria database"}, "values": {"sites": {"Np": {"isomer_shift_mm_per_s": -57, "quadrupole_coupling_mm_per_s": null}}}, "ground_state": {"method": "r²SCAN+U", "program": "dft", "energy_above_hull_meV_per_atom": 32, "magnetic_order": "antiferromagnetic", "kind_of_order_is_decided_in_this_method": false}, "notes_on_the_results": {"notes": ["At Np the calculation gives a quadrupole coupling eQVzz of +106.33 mm/s, from Vzz = +54.3 towards a neighbouring O and η = 0.47, with Vzz in 10²¹ V/m².", "No quadrupole coupling is given as a value, since the f shell may be partly filled, and this calculation can't be relied on for which of its orbitals are filled.", "No hyperfine field is given, since at Np it usually comes mostly from the 5f electrons' orbital moment, which needs spin–orbit coupling.", "The remaining notes are on the crystal's structure and ground state.", "The magnetic order is undecided, since the lowest states are too close to rank with confidence.", "The gap depends on the order: in r²SCAN+U and on the same k-points, another state, with a net moment of 1.0 μB per formula unit, has a gap that is 0.09 eV narrower.", "The electrons with a U may settle in several states, and this is the lowest that a search found in this cell."]}, "run_times": {"this_property": ["r²SCAN single point, 2 runs (20 atoms, spin-polarised): 41 s (36 k-points) and 88 s (144 k-points) on 16 vCPUs (Intel Xeon).", "r²SCAN single point with electric field gradients (20 atoms, 144 k-points, spin-polarised, 800 eV cutoff): 4.2 min on 16 vCPUs (Intel Xeon).", "Together these used 1.7 vCPU-hours."]}}